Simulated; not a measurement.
{"formula": "AgGaS2", "space_group": "I-42d", "property": "the elastic constants, and the bulk, shear and Young's moduli", "method": {"name": "small strains, starting from the crystal as relaxed in rev-vdW-DF2", "program": "VASP 6.6.1", "run_in": "rev-vdW-DF2", "as_run": ["VASP strained the relaxed crystal, in rev-vdW-DF2."], "in_general": "The cell is strained slightly along each independent direction, its atoms are relaxed, and the elastic constants are read from the stresses, in the ground state's own method and magnetic order. The moduli are Hill's means for a dense polycrystal at 0 K. They say how a perfect crystal gives at first, and nothing of when it yields or breaks. Our DFT code, VASP or ABINIT gives the forces and stresses, and our own scripts fit the constants to them. Outside our DFT code they also relax the atoms, and they correct VASP's stress for its cutoff."}, "notes": ["VASP strained the relaxed crystal, in rev-vdW-DF2."], "values": {"bulk_modulus_in_GPa": 65, "shear_modulus_in_GPa": 19, "Young's_modulus_in_GPa": 51}, "structure": {"cell": {"a": 5.754, "c": 10.478}, "sites": [["Ag", "4a", 0, 0, 0], ["Ga", "4b", 0, 0, 0.5], ["S", "8d", 0.2848, 0.25, 0.125]], "relaxed_in": "rev-vdW-DF2", "starting_structure": "a measured one from the Crystallography Open Database"}, "notes_on_the_results": {"notes": ["Elastic constants in GPa (atoms relaxed under strains of about 1%, x along a and y in the plane of a and b): C₁₁ = 85.0, C₁₂ = 57.5, C₁₃ = 56.3, C₃₃ = 74.8, C₄₄ = 21.1, C₆₆ = 31.7.", "A polycrystal, by Hill's mean: bulk modulus 64.8 GPa, shear modulus 18.5 GPa, Young's modulus 50.7 GPa, Poisson's ratio 0.37."]}, "run_times": {"this_calculation": ["The learned potential PET-OMat, finite-difference Hessian to precondition DFT's relaxation, 5 runs (8 atoms): 9 to 11 s each on 4 vCPUs (AMD EPYC), summing to 50 s.", "VASP, rev-vdW-DF2 relaxation in a fixed cell for the elastic constants, 5 runs (8 atoms, 288 k-points): from 2.4 min (2 steps) to 6.5 min (3 steps) on 16 vCPUs (AMD EPYC), summing to 20 min.", "VASP, rev-vdW-DF2 single point for the elastic constants (8 atoms, 288 k-points): 80 s on 16 vCPUs (AMD EPYC).", "Together these used 5.6 vCPU-hours."]}}